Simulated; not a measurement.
{"formula": "BaPd2", "space_group": "Fd-3m", "property": "plasma frequency and Fermi velocity", "method": {"name": "r²SCAN", "program": "The DFT code and BoltzTraP2 26.3.1", "known_error": "In our tests on 28 metals, its plasma frequencies missed the measured ones by 13% in the median and were mostly too high, most of all in the magnets Fe and FeSn, at 1.7 and 2.6 times the measured."}, "notes": ["BoltzTraP2 interpolated the bands from 145 irreducible k-points. The sums over the Fermi surface are at 300 K, without spin–orbit coupling. The plasma frequency is Drude's, unscreened. All electrons are taken to have one mean free path λ, which isn't calculated. Correlations that make electrons heavier are left out."], "values": {"plasma_frequency_eV": 2.0, "rms_fermi_velocity_1e5_m_per_s": 4.13, "resistivity_times_mean_free_path_1e-16_ohm_m2": 57.0}, "structure": {"origin_choice": 2, "cell": {"a": 8.013}, "sites": [["Ba", "8a", 0.125, 0.125, 0.125], ["Pd", "16d", 0.5, 0.5, 0.5]], "relaxed_in": "r²SCAN", "starting_structure": "a calculated one from the Materials Project"}, "ground_state": {"method": "r²SCAN", "program": "dft", "energy_above_hull_meV_per_atom": 0, "magnetic_order": "none"}, "run_times": {"this_property": ["r²SCAN single point with band energies, 3 runs (6 atoms, 7×7×7 k-mesh): from 3 s (bands at 29 k-points) to 18 s (bands at 145 k-points) on 4 vCPUs (AMD EPYC), summing to 26 s.", "r²SCAN single point with band energies, 2 runs (6 atoms, 7×7×7 k-mesh, bands at 320 k-points): 7 to 8 s each on 16 vCPUs.", "BoltzTraP2, band interpolation and Boltzmann transport, 3 runs (6 atoms): from 3 s (5 bands, 29 irreducible k-points) to 4 s (6 bands, 145 irreducible k-points) on 4 vCPUs (AMD EPYC), summing to 11 s.", "Together these used 6.5 vCPU-minutes."]}}